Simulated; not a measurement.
{"formula": "Ti2Si", "space_group": "P6_3/mmc", "property": "Bader charges", "method": {"name": "r²SCAN, with Bader's analysis of the density", "program": "our DFT code", "known_error": "In our tests on over 100 crystals, our DFT code's and VASP's mean charges of an element differed by 0.01 e in the median, and by about 0.3 e at most, in perchlorates, where our DFT code's match a calculation with all the electrons."}, "notes": ["Sites are numbered by element in the order of the structure's list, and are given only where an element's atoms differ by 0.05 e or more.", "A Bader charge is not an oxidation state: in a salt it's usually smaller, and in an alloy it also counts how the atoms share the space.", "Our own script averages the atoms' charges, and gives any maximum of the density on a bond between two like atoms of a non-metal or metalloid to those atoms.", "Electrons between the atoms, as in an electride, count as an atom's unless the density has a maximum there."], "caution": "The crystal's structure or ground state is in some doubt; see the notes after the results.", "structure": {"cell": {"a": 4.424, "c": 5.297}, "sites": [["Ti", "2a", 0, 0, 0], ["Ti", "2c", "1/3", "2/3", 0.25], ["Si", "2d", "1/3", "2/3", 0.75]], "relaxed_in": "r²SCAN", "starting_structure": "a calculated one from the Alexandria database"}, "values": {"mean_charges_e": {"Ti": 0.91, "Si": -1.81}, "charges_of_unlike_sites_e": {"Ti1": 0.87, "Ti2": 0.94}, "mean_basin_volumes_Å3": {"Ti": 11.6, "Si": 21.7}}, "ground_state": {"method": "r²SCAN", "program": "our DFT code", "energy_above_hull_meV_per_atom": 57, "magnetic_order": "antiferromagnetic", "kind_of_order_is_decided_in_this_method": false}, "notes_on_the_results": {"notes": ["The remaining notes are on the crystal's structure and ground state.", "The crystal lies 57 meV per atom above another structure of this formula, one built by analogy with a form of Hf₂Si, in space group I4/mcm.", "The magnetic order is undecided, since the lowest states are too close to rank with confidence. Only some starts reach its moments, and DFT often gives such a metal moments that the real one lacks, so this one's may not be real."]}, "run_times": {"this_property": ["Our DFT code, r²SCAN single point with Bader charges (12 atoms, 605 k-points, spin-polarised): 21 s on 16 vCPUs (AMD EPYC)."]}}